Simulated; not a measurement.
{"formula": "Sr2Ag4BiSb3", "space_group": "P-4m2", "property": "relaxed structure and formation energy", "method": {"name": "r²SCAN+rVV10", "program": "dft"}, "notes": ["A learned potential took the relaxation's first steps, and DFT finished it. No distortion of lower symmetry was looked for, except any that an order of spins or orbitals brings, so the crystal may be unstable against one.", "The values with spin–orbit coupling rest on a further run, with no atom moved. All the others leave it out.", "The hull is built from a list of measured and predicted phases of these elements, in the same method. Most of those were relaxed by a learned potential and then loosely by DFT, which in a few left the potential's cell as it was.", "In our tests the cohesive energies of 22 transition metals missed by 0.4 eV per atom on average, and a compound carries its elements' errors in proportion.", "Without spin–orbit coupling, which lowers free atoms of Tl, Pb, Bi and Po, the cohesive energy is too high.", "The states at the Fermi level are averaged over about 0.1 eV.", "A label such as Ag1 counts that element's sites, in the structure's order.", "Our list of phases has no other structure of this formula, so none was compared."], "structure": {"cell": {"a": 4.669, "c": 12.035}, "sites": [["Sr", "2g", 0, 0.5, 0.2319], ["Ag", "1a", 0, 0, 0], ["Ag", "1b", 0.5, 0.5, 0], ["Ag", "2g", 0, 0.5, 0.6443], ["Bi", "1c", 0.5, 0.5, 0.5], ["Sb", "1d", 0, 0, 0.5], ["Sb", "2g", 0, 0.5, 0.8655]], "relaxed_in": "r²SCAN+rVV10", "before_relaxation": {"source": "a calculated one from the Alexandria database", "space_group": "P-4m2", "cell": {"a": 4.728, "c": 12.225}, "sites": [["Sr", "2g", 0, 0.5, 0.2294], ["Ag", "1a", 0, 0, 0], ["Ag", "1b", 0.5, 0.5, 0], ["Ag", "2g", 0, 0.5, 0.6455], ["Bi", "1c", 0.5, 0.5, 0.5], ["Sb", "1d", 0, 0, 0.5], ["Sb", "2g", 0, 0.5, 0.8664]]}}, "values": {"formation_energy_eV_per_atom": -0.478, "energy_above_hull_meV_per_atom": 47, "cohesive_energy_eV_per_atom": 3.23, "band_gap_eV": 0.0, "states_at_fermi_level_per_eV_per_atom": 0.25, "unenhanced_sommerfeld_coefficient_mJ_per_K2_per_mol_of_atoms": 0.58, "density_g_per_cm3": 7.47, "volume_Å3_per_atom": 26.24, "magnetic_order": "none", "formation_energy_with_spin_orbit_eV_per_atom": -0.471, "band_gap_with_spin_orbit_eV": 0.0, "states_at_fermi_level_with_spin_orbit_per_eV_per_atom": 0.25, "dimensions_of_bonding": 3, "is_polar": false, "nearest_neighbours_Å": {"Ag–Sb": 2.66, "Ag–Bi": 2.91, "Sr–Sb": 3.5}, "neighbours": {"Sr": "6 Sb (4 at 3.50 and 2 at 3.98 Å), 8 Ag (4 at 3.62 and 4 at 3.64 Å) and 2 Bi at 3.98 Å [1 more Sb at 4.41 Å]", "Ag1 and Ag2": "4 Sb at 2.84 Å, 4 Ag at 3.30 Å and 4 Sr at 3.64 Å", "Ag3": "3 Sb (1 at 2.66 and 2 at 2.91 Å), 2 Bi at 2.91 Å and 4 Sr at 3.62 Å", "Bi": "4 Ag at 2.91 Å, 4 Sb at 3.30 Å and 4 Sr at 3.98 Å [distorted cuboctahedron]", "Sb1": "4 Ag at 2.91 Å, 4 Bi at 3.30 Å and 4 Sr at 3.98 Å [distorted cuboctahedron]", "Sb2": "5 Ag (1 at 2.66 and 4 at 2.84 Å) and 4 Sr at 3.50 Å"}, "lowest_mixture_of_other_formulas": [{"formula": "SrAgSb", "space_group": "P6_3/mmc", "share_of_atoms": 0.6, "formation_energy_eV_per_atom": -0.87, "structure_is_by_analogy": true}, {"formula": "BiSb", "space_group": "R3m", "share_of_atoms": 0.2, "formation_energy_eV_per_atom": -0.015, "structure_is_from": "the Materials Project"}, {"formula": "Ag", "share_of_atoms": 0.2}], "energy_above_that_mixture_meV_per_atom": 47}, "notes_on_the_results": {"notes": ["The formation energy is relative to fcc Sr (ferromagnetic in r²SCAN+rVV10, unlike the real metal; the moments lower that metal by about 8 meV per Sr atom), fcc Ag, rhombohedral Bi and rhombohedral Sb.", "No lower state came from starting with parallel spins.", "Its electrons could fill whole bands, but these overlap the next by at least 1.24 eV."], "on_the_method": {"known_error": "On compounds with a large volume per atom in our tests, it missed measured formation enthalpies by 0.06 eV per atom and volumes by 1.7% on average. Its competing phases and elements may have used any of our builds. Put on one zero, their energies agreed within 0.13 meV per atom in nine of ten, but about one magnetic run in fifty ended in another state."}}, "run_times": {"relaxation_and_ground_state": ["The learned potential PET-MAD, first guess at the structure, which DFT may not use (10 atoms): 14 s on 4 vCPUs (AMD EPYC).", "r²SCAN+rVV10 single point, 5 runs (10 atoms): from 14 s (128 k-points, light settings) to 29 s (324 k-points) on 4 vCPUs (AMD EPYC), summing to 1.8 min.", "r²SCAN+rVV10 relaxation (10 atoms, 128 k-points, 5 steps): 14 s on 16 vCPUs (AMD EPYC).", "r²SCAN+rVV10 single point with band energies (10 atoms, 196 k-points, bands at 101 k-points): 18 s on 16 vCPUs (AMD EPYC).", "r²SCAN+rVV10 single point with density of states (10 atoms, 72 k-points, 576-point k-mesh for the density of states): 9 s on 16 vCPUs (AMD EPYC).", "r²SCAN+rVV10+SOC single point with density of states (10 atoms, 72 k-points, 576-point k-mesh for the density of states): 38 s on 16 vCPUs (AMD EPYC).", "Together these used 29 vCPU-minutes."]}}